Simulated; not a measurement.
{"material": "amorphous Zr₀.₇Ta₀.₃O₂.₁₅ on 4H-SiC", "family": "amorphous insulators on GaN and silicon carbide", "design": {"channel": "4H-SiC", "host": "Zr", "guest": "Ta", "share": 0.3, "nitrogen": 0}, "what": "one periodic stack of amorphous Zr₀.₇Ta₀.₃O₂.₁₅ and 4H-SiC(0001), with two interfaces", "formula": "Ta8Zr19C120H24O70Si120", "method": "Quenched from the melt with the learned potential PET-MAD, and partly relaxed in r²SCAN with the channel's inner planes held. The barriers use this stack's line-up, HSE06 edges for the channel, and dielectric-dependent PBE0 edges for the vibrating glass. The channel is two mirrored halves, whose backs are capped with hydrogen and face each other across a gap.", "check_against_measurements": {"summary": "Barriers for holes were compared with 18 photoemission values from three groups, mostly of simple oxides on GaN. A change of insulator within one group's values was 0.63 eV off, against 1.03 eV for predicting no change, but among the metal oxides alone it was hardly better than predicting no change. Barriers for electrons failed the same check (1.6 eV off, no better than no change), and oxynitrides, the interface's own dipole and the other properties are unchecked.", "properties": {"barrier for holes": {"bar": "missed, with an error in a change of 0.63 eV, where 0.5 was allowed and predicting no change gives 1.03", "least_change_taken_as_resolved": "0.65 eV"}}, "failed": {"barrier for electrons": "an error in a change of 1.63 eV, against a bar of 0.50 and 1.60 for predicting no change"}}, "known_limit": "Against 12 measured cases on GaN and SiC, ten of this method's conduction edges were within about 0.8 eV, as often high as low. MgO's was about 3 eV too low, and that of an oxide of Al and Ti 1.5 eV too high. So a change in the barrier for electrons between insulators was no better than predicting none.", "caveats": ["By our own rule, a cell is partly crystallised if its cations' strongest Bragg peak is over half a perfect crystal's. Glassy ones have 0.15 to 0.4 of it, and some lie between.", "The hybrid's gaps of these glasses can miss those of real films by about 2 eV either way. Silica's is 9.9 eV against a measured 8.9 (Afanas'ev and Stesmans, 2000), and MgO's barriers on GaN are 2.3 eV for holes and 0.1 for electrons, against a measured 1.2 and 2.8 (Supardan and colleagues, 2019)."], "quench_ps": 13.8, "partly_crystallised": false, "strongest_bragg_peak_of_the_cations": 0.31, "barriers_ev": {"electrons": 0.365, "holes": 2.113}, "r2scan_gap_at_one_k_point_ev": 2.4, "largest_force_left_ev_angstrom": 0.09, "structure_from_learned_potential": {"lattice_angstrom": [[9.228, 5.328, 0.0], [-9.228, 5.328, 0.0], [0.0, 0.0, 43.214]], "sites_fractional": [["Si", 0.9977, 0.5044, 0.6355], ["Si", 0.1661, 0.8352, 0.6364], ["Si", 0.0031, 0.0055, 0.6339], ["Si", 0.1722, 0.3415, 0.6346], ["Si", 0.3367, 0.6736, 0.6356], ["Si", 0.3332, 0.1728, 0.6341], ["Si", 0.5009, 0.507, 0.6349], ["Si", 0.6696, 0.8405, 0.6349], ["Si", 0.4998, 0.0067, 0.6338], ["Si", 0.6659, 0.3389, 0.6332], ["Si", 0.8324, 0.6714, 0.634], ["Si", 0.837, 0.1707, 0.633], ["C", 0.1669, 0.6698, 0.6215], ["C", 0.3309, 0.003, 0.6204], ["C", 0.1681, 0.1725, 0.6194], ["C", 0.3361, 0.5081, 0.6197], ["C", 0.5021, 0.8395, 0.6202], ["C", 0.4995, 0.3387, 0.6196], ["C", 0.6667, 0.6726, 0.62], ["C", 0.8351, 0.0035, 0.6194], ["C", 0.6684, 0.1712, 0.6195], ["C", 0.8338, 0.5048, 0.6195], ["C", 0.0023, 0.8368, 0.6204], ["C", 0.0028, 0.3399, 0.6204], ["Si", 0.1666, 0.6671, 0.5767], ["Si", 0.3323, 0.0, 0.5763], ["Si", 0.167, 0.1677, 0.5759], ["Si", 0.3339, 0.5016, 0.5762], ["Si", 0.5004, 0.834, 0.5763], ["Si", 0.4996, 0.3343, 0.576], ["Si", 0.6663, 0.6676, 0.5762], ["Si", 0.8333, 0.0001, 0.5758], ["Si", 0.6668, 0.1671, 0.5758], ["Si", 0.8336, 0.5008, 0.576], ["Si", 0.0008, 0.8338, 0.5763], ["Si", 0.0007, 0.3348, 0.5762], ["C", 0.1667, 0.5, 0.5614], ["C", 0.3333, 0.8333, 0.5614], ["C", 0.1667, 1.0, 0.5614], ["C", 0.3333, 0.3333, 0.5614], ["C", 0.5, 0.6667, 0.5614], ["C", 0.5, 0.1667, 0.5614], ["C", 0.6667, 0.5, 0.5614], ["C", 0.8333, 0.8333, 0.5614], ["C", 0.6667, 1.0, 0.5614], ["C", 0.8333, 0.3333, 0.5614], ["C", 0.0, 0.6667, 0.5614], ["C", 0.0, 0.1667, 0.5614], ["Si", 0.1667, 0.5, 0.5176], ["Si", 0.3333, 0.8333, 0.5176], ["Si", 0.1667, 1.0, 0.5176], ["Si", 0.3333, 0.3333, 0.5176], ["Si", 0.5, 0.6667, 0.5176], ["Si", 0.5, 0.1667, 0.5176], ["Si", 0.6667, 0.5, 0.5176], ["Si", 0.8333, 0.8333, 0.5176], ["Si", 0.6667, 1.0, 0.5176], ["Si", 0.8333, 0.3333, 0.5176], ["Si", 0.0, 0.6667, 0.5176], ["Si", 0.0, 0.1667, 0.5176], ["C", 0.1667, 0.6667, 0.503], ["C", 0.3333, 0.0, 0.503], ["C", 0.1667, 0.1667, 0.503], ["C", 0.3333, 0.5, 0.503], ["C", 0.5, 0.8333, 0.503], ["C", 0.5, 0.3333, 0.503], ["C", 0.6667, 0.6667, 0.503], ["C", 0.8333, 0.0, 0.503], ["C", 0.6667, 0.1667, 0.503], ["C", 0.8333, 0.5, 0.503], ["C", 0.0, 0.8333, 0.503], ["C", 0.0, 0.3333, 0.503], ["Si", 0.1667, 0.6667, 0.4593], ["Si", 0.3333, 0.0, 0.4593], ["Si", 0.1667, 0.1667, 0.4593], ["Si", 0.3333, 0.5, 0.4593], ["Si", 0.5, 0.8333, 0.4593], ["Si", 0.5, 0.3333, 0.4593], ["Si", 0.6667, 0.6667, 0.4593], ["Si", 0.8333, 0.0, 0.4593], ["Si", 0.6667, 0.1667, 0.4593], ["Si", 0.8333, 0.5, 0.4593], ["Si", 0.0, 0.8333, 0.4593], ["Si", 0.0, 0.3333, 0.4593], ["C", 1.0, 0.5, 0.4449], ["C", 0.1667, 0.8333, 0.4449], ["C", 0.0, 0.0, 0.4449], ["C", 0.1667, 0.3333, 0.4449], ["C", 0.3333, 0.6667, 0.4449], ["C", 0.3333, 0.1667, 0.4449], ["C", 0.5, 0.5, 0.4449], ["C", 0.6667, 0.8333, 0.4449], ["C", 0.5, 1.0, 0.4449], ["C", 0.6667, 0.3333, 0.4449], ["C", 0.8333, 0.6667, 0.4449], ["C", 0.8333, 0.1667, 0.4449], ["Si", 1.0, 0.5, 0.4011], ["Si", 0.1667, 0.8333, 0.4011], ["Si", 0.0, 0.0, 0.4011], ["Si", 0.1667, 0.3333, 0.4011], ["Si", 0.3333, 0.6667, 0.4011], ["Si", 0.3333, 0.1667, 0.4011], ["Si", 0.5, 0.5, 0.4011], ["Si", 0.6667, 0.8333, 0.4011], ["Si", 0.5, 1.0, 0.4011], ["Si", 0.6667, 0.3333, 0.4011], ["Si", 0.8333, 0.6667, 0.4011], ["Si", 0.8333, 0.1667, 0.4011], ["C", 0.1667, 0.6667, 0.3865], ["C", 0.3333, 0.0, 0.3865], ["C", 0.1667, 0.1667, 0.3865], ["C", 0.3333, 0.5, 0.3865], ["C", 0.5, 0.8333, 0.3865], ["C", 0.5, 0.3333, 0.3865], ["C", 0.6667, 0.6667, 0.3865], ["C", 0.8333, 0.0, 0.3865], ["C", 0.6667, 0.1667, 0.3865], ["C", 0.8333, 0.5, 0.3865], ["C", 0.0, 0.8333, 0.3865], ["C", 0.0, 0.3333, 0.3865], ["H", 0.1667, 0.6667, 0.3617], ["H", 0.3333, 0.0, 0.3617], ["H", 0.1667, 0.1667, 0.3617], ["H", 0.3333, 0.5, 0.3617], ["H", 0.5, 0.8333, 0.3617], ["H", 0.5, 0.3333, 0.3617], ["H", 0.6667, 0.6667, 0.3617], ["H", 0.8333, 0.0, 0.3617], ["H", 0.6667, 0.1667, 0.3617], ["H", 0.8333, 0.5, 0.3617], ["H", 0.0, 0.8333, 0.3617], ["H", 0.0, 0.3333, 0.3617], ["Si", 0.9995, 0.5071, 0.9995], ["Si", 0.169, 0.8372, 0.9996], ["Si", 0.0004, 0.0036, 0.0009], ["Si", 0.1718, 0.3358, 0.0014], ["Si", 0.3345, 0.6701, 0.9961], ["Si", 0.3312, 0.1665, 0.0004], ["Si", 0.503, 0.5039, 0.0002], ["Si", 0.668, 0.8321, 0.9996], ["Si", 0.4971, 0.0043, 0.9997], ["Si", 0.6667, 0.3337, 0.0001], ["Si", 0.8309, 0.6669, 0.9996], ["Si", 0.8333, 0.1682, 0.0019], ["C", 0.1689, 0.6699, 0.0133], ["C", 0.3317, 0.0015, 0.0153], ["C", 0.1675, 0.1681, 0.0159], ["C", 0.3363, 0.5052, 0.0137], ["C", 0.5007, 0.8359, 0.0124], ["C", 0.4992, 0.3344, 0.014], ["C", 0.6673, 0.6675, 0.0152], ["C", 0.8318, 0.0001, 0.015], ["C", 0.6658, 0.1672, 0.0149], ["C", 0.8322, 0.5021, 0.0148], ["C", 0.9997, 0.8339, 0.0136], ["C", 0.0027, 0.3384, 0.0141], ["Si", 0.1675, 0.6673, 0.0575], ["Si", 0.3328, 0.0001, 0.0585], ["Si", 0.167, 0.1668, 0.0588], ["Si", 0.334, 0.5016, 0.0578], ["Si", 0.4998, 0.8336, 0.0572], ["Si", 0.4998, 0.3336, 0.058], ["Si", 0.6668, 0.6666, 0.0585], ["Si", 0.8326, 0.9996, 0.0585], ["Si", 0.6662, 0.1664, 0.0584], ["Si", 0.8331, 0.5006, 0.0582], ["Si", 1.0, 0.8332, 0.0579], ["Si", 0.0007, 0.3347, 0.0582], ["C", 0.1667, 0.5, 0.0727], ["C", 0.3333, 0.8333, 0.0727], ["C", 0.1667, 1.0, 0.0727], ["C", 0.3333, 0.3333, 0.0727], ["C", 0.5, 0.6667, 0.0727], ["C", 0.5, 0.1667, 0.0727], ["C", 0.6667, 0.5, 0.0727], ["C", 0.8333, 0.8333, 0.0727], ["C", 0.6667, 1.0, 0.0727], ["C", 0.8333, 0.3333, 0.0727], ["C", 0.0, 0.6667, 0.0727], ["C", 0.0, 0.1667, 0.0727], ["Si", 0.1667, 0.5, 0.1165], ["Si", 0.3333, 0.8333, 0.1165], ["Si", 0.1667, 1.0, 0.1165], ["Si", 0.3333, 0.3333, 0.1165], ["Si", 0.5, 0.6667, 0.1165], ["Si", 0.5, 0.1667, 0.1165], ["Si", 0.6667, 0.5, 0.1165], ["Si", 0.8333, 0.8333, 0.1165], ["Si", 0.6667, 1.0, 0.1165], ["Si", 0.8333, 0.3333, 0.1165], ["Si", 0.0, 0.6667, 0.1165], ["Si", 0.0, 0.1667, 0.1165], ["C", 0.1667, 0.6667, 0.1311], ["C", 0.3333, 0.0, 0.1311], ["C", 0.1667, 0.1667, 0.1311], ["C", 0.3333, 0.5, 0.1311], ["C", 0.5, 0.8333, 0.1311], ["C", 0.5, 0.3333, 0.1311], ["C", 0.6667, 0.6667, 0.1311], ["C", 0.8333, 0.0, 0.1311], ["C", 0.6667, 0.1667, 0.1311], ["C", 0.8333, 0.5, 0.1311], ["C", 0.0, 0.8333, 0.1311], ["C", 0.0, 0.3333, 0.1311], ["Si", 0.1667, 0.6667, 0.1748], ["Si", 0.3333, 0.0, 0.1748], ["Si", 0.1667, 0.1667, 0.1748], ["Si", 0.3333, 0.5, 0.1748], ["Si", 0.5, 0.8333, 0.1748], ["Si", 0.5, 0.3333, 0.1748], ["Si", 0.6667, 0.6667, 0.1748], ["Si", 0.8333, 0.0, 0.1748], ["Si", 0.6667, 0.1667, 0.1748], ["Si", 0.8333, 0.5, 0.1748], ["Si", 0.0, 0.8333, 0.1748], ["Si", 0.0, 0.3333, 0.1748], ["C", 1.0, 0.5, 0.1892], ["C", 0.1667, 0.8333, 0.1892], ["C", 0.0, 0.0, 0.1892], ["C", 0.1667, 0.3333, 0.1892], ["C", 0.3333, 0.6667, 0.1892], ["C", 0.3333, 0.1667, 0.1892], ["C", 0.5, 0.5, 0.1892], ["C", 0.6667, 0.8333, 0.1892], ["C", 0.5, 1.0, 0.1892], ["C", 0.6667, 0.3333, 0.1892], ["C", 0.8333, 0.6667, 0.1892], ["C", 0.8333, 0.1667, 0.1892], ["Si", 1.0, 0.5, 0.2331], ["Si", 0.1667, 0.8333, 0.2331], ["Si", 0.0, 0.0, 0.2331], ["Si", 0.1667, 0.3333, 0.2331], ["Si", 0.3333, 0.6667, 0.2331], ["Si", 0.3333, 0.1667, 0.2331], ["Si", 0.5, 0.5, 0.2331], ["Si", 0.6667, 0.8333, 0.2331], ["Si", 0.5, 1.0, 0.2331], ["Si", 0.6667, 0.3333, 0.2331], ["Si", 0.8333, 0.6667, 0.2331], ["Si", 0.8333, 0.1667, 0.2331], ["C", 0.1667, 0.6667, 0.2477], ["C", 0.3333, 0.0, 0.2477], ["C", 0.1667, 0.1667, 0.2477], ["C", 0.3333, 0.5, 0.2477], ["C", 0.5, 0.8333, 0.2477], ["C", 0.5, 0.3333, 0.2477], ["C", 0.6667, 0.6667, 0.2477], ["C", 0.8333, 0.0, 0.2477], ["C", 0.6667, 0.1667, 0.2477], ["C", 0.8333, 0.5, 0.2477], ["C", 0.0, 0.8333, 0.2477], ["C", 0.0, 0.3333, 0.2477], ["H", 0.1667, 0.6667, 0.2724], ["H", 0.3333, 0.0, 0.2724], ["H", 0.1667, 0.1667, 0.2724], ["H", 0.3333, 0.5, 0.2724], ["H", 0.5, 0.8333, 0.2724], ["H", 0.5, 0.3333, 0.2724], ["H", 0.6667, 0.6667, 0.2724], ["H", 0.8333, 0.0, 0.2724], ["H", 0.6667, 0.1667, 0.2724], ["H", 0.8333, 0.5, 0.2724], ["H", 0.0, 0.8333, 0.2724], ["H", 0.0, 0.3333, 0.2724], ["Zr", 0.3379, 0.355, 0.7031], ["O", 0.2988, 0.6043, 0.8595], ["O", 0.705, 0.0597, 0.8039], ["O", 0.3164, 0.466, 0.7415], ["O", 0.182, 0.3232, 0.9635], ["Zr", 0.9089, 0.0525, 0.7065], ["O", 0.3452, 0.1896, 0.7306], ["O", 0.4176, 0.8322, 0.7898], ["Ta", 0.3409, 0.0061, 0.9303], ["Zr", 0.7919, 0.3022, 0.6988], ["O", 0.1675, 0.8308, 0.6757], ["Zr", 0.6665, 0.9849, 0.8877], ["Zr", 0.7517, 0.2041, 0.7678], ["O", 0.0945, 0.2959, 0.8341], ["O", 0.3506, 0.6934, 0.6738], ["O", 0.192, 0.5039, 0.7919], ["O", 0.2087, 0.6385, 0.7412], ["O", 0.6726, 0.8518, 0.6738], ["Zr", 0.368, 0.3432, 0.9295], ["O", 0.1465, 0.8752, 0.7365], ["Zr", 0.504, 0.8479, 0.7003], ["O", 0.3331, 0.1771, 0.6724], ["O", 0.8239, 0.6667, 0.961], ["O", 0.1361, 0.6525, 0.9075], ["Zr", 0.1012, 0.3849, 0.7508], ["Ta", 0.281, 0.4749, 0.8306], ["O", 0.8471, 0.3965, 0.7935], ["O", 0.2924, 0.9831, 0.8117], ["O", 0.0903, 0.2176, 0.7247], ["O", 0.3413, 0.2489, 0.7931], ["O", 0.4192, 0.9099, 0.9083], ["O", 0.8261, 0.6744, 0.6714], ["Zr", 0.0037, 0.983, 0.8874], ["O", 0.3359, 0.6729, 0.9585], ["O", 0.578, 0.4866, 0.9081], ["Ta", 0.4962, 0.001, 0.8133], ["O", 0.8536, 0.7684, 0.9065], ["O", 0.175, 0.8457, 0.9611], ["Zr", 0.1163, 0.9042, 0.7818], ["Ta", 0.012, 0.183, 0.9375], ["O", 0.1489, 0.1713, 0.9101], ["O", 0.0012, 0.3299, 0.9169], ["Zr", 0.3254, 0.6648, 0.9101], ["O", 0.0033, 0.0115, 0.6712], ["O", 0.5512, 0.1653, 0.786], ["O", 0.1948, 0.3531, 0.6718], ["Zr", 0.0573, 0.6536, 0.7135], ["O", 0.6956, 0.1955, 0.8979], ["O", 0.9852, 0.5204, 0.9617], ["O", 0.8743, 0.6239, 0.729], ["O", 0.4468, 0.5937, 0.8021], ["O", 0.4976, 0.1906, 0.8468], ["O", 0.4753, 0.0177, 0.9626], ["O", 0.3259, 0.1624, 0.9622], ["O", 0.1298, 0.0607, 0.8493], ["Zr", 0.5148, 0.3211, 0.7597], ["O", 0.8463, 0.1794, 0.9639], ["O", 0.5371, 0.9494, 0.852], ["O", 0.7405, 0.4832, 0.8479], ["O", 0.8442, 0.1728, 0.6713], ["O", 0.6677, 0.3385, 0.6709], ["Zr", 0.9401, 0.1097, 0.8169], ["Zr", 0.7228, 0.6631, 0.7102], ["O", 0.368, 0.3658, 0.85], ["O", 0.6756, 0.8089, 0.9621], ["O", 0.4293, 0.9481, 0.7273], ["Ta", 0.8104, 0.5346, 0.8077], ["O", 0.1431, 0.9157, 0.9084], ["O", 0.7609, 0.1121, 0.7258], ["O", 0.6754, 0.3275, 0.9629], ["Ta", 0.325, 0.1834, 0.833], ["Ta", 0.6728, 0.6803, 0.9299], ["O", 0.4999, 0.51, 0.6729], ["O", 0.5506, 0.4704, 0.727], ["O", 0.4278, 0.193, 0.9085], ["O", 0.4907, 0.0089, 0.6719], ["O", 0.6507, 0.5028, 0.7862], ["O", 0.3184, 0.477, 0.912], ["O", 0.0136, 0.0058, 0.7908], ["O", 0.8276, 0.4908, 0.9075], ["O", 0.9527, 0.4183, 0.73], ["Zr", 0.8325, 0.3408, 0.9337], ["O", 0.5132, 0.511, 0.9617], ["O", 0.9825, 0.5035, 0.6741], ["Zr", 0.6304, 0.3479, 0.8829], ["O", 0.5844, 0.7692, 0.9052], ["O", 0.8605, 0.03, 0.9128], ["Ta", 0.3792, 0.6548, 0.7677], ["O", 0.9515, 0.2258, 0.778], ["O", 0.8289, 0.8641, 0.7272], ["Zr", 0.3141, 0.0129, 0.705], ["O", 0.5272, 0.7395, 0.7368], ["O", 0.9782, 0.7185, 0.8015], ["O", 0.6639, 0.2896, 0.7358], ["O", 0.8343, 0.9955, 0.8569], ["Zr", 0.0024, 0.6978, 0.9273], ["O", 0.9998, 0.0227, 0.964]]}, "structure_after_r2scan": {"lattice_angstrom": [[9.228, 5.328, 0.0], [-9.228, 5.328, 0.0], [0.0, 0.0, 43.214]], "sites_fractional": [["Si", 0.0015, 0.5018, 0.635], ["Si", 0.1662, 0.8315, 0.635], ["Si", 0.002, 0.9995, 0.6332], ["Si", 0.1719, 0.3368, 0.6345], ["Si", 0.3372, 0.6711, 0.635], ["Si", 0.3337, 0.1677, 0.6341], ["Si", 0.5015, 0.5025, 0.6352], ["Si", 0.6689, 0.8367, 0.6341], ["Si", 0.5031, 0.0046, 0.6344], ["Si", 0.6692, 0.3393, 0.633], ["Si", 0.8353, 0.668, 0.6337], ["Si", 0.8385, 0.1657, 0.633], ["C", 0.1687, 0.6676, 0.6204], ["C", 0.3338, 0.0002, 0.6207], ["C", 0.1684, 0.1682, 0.6196], ["C", 0.3367, 0.5043, 0.6201], ["C", 0.5027, 0.8378, 0.6199], ["C", 0.5001, 0.3351, 0.6199], ["C", 0.6677, 0.6685, 0.6203], ["C", 0.8355, 0.9997, 0.6187], ["C", 0.6703, 0.17, 0.62], ["C", 0.8363, 0.5025, 0.6191], ["C", 0.0027, 0.8334, 0.6195], ["C", 0.0034, 0.3355, 0.6205], ["Si", 0.1668, 0.6667, 0.5764], ["Si", 0.333, 0.9995, 0.5763], ["Si", 0.167, 0.167, 0.576], ["Si", 0.3341, 0.5009, 0.5763], ["Si", 0.5004, 0.8341, 0.5761], ["Si", 0.4996, 0.3338, 0.576], ["Si", 0.6664, 0.6668, 0.5763], ["Si", 0.8335, 0.9996, 0.5756], ["Si", 0.6672, 0.167, 0.576], ["Si", 0.8341, 0.5005, 0.5758], ["Si", 0.0006, 0.833, 0.5759], ["Si", 0.0008, 0.334, 0.5763], ["C", 0.1667, 0.5, 0.5614], ["C", 0.3333, 0.8333, 0.5614], ["C", 0.1667, 1.0, 0.5614], ["C", 0.3333, 0.3333, 0.5614], ["C", 0.5, 0.6667, 0.5614], ["C", 0.5, 0.1667, 0.5614], ["C", 0.6667, 0.5, 0.5614], ["C", 0.8333, 0.8333, 0.5614], ["C", 0.6667, 1.0, 0.5614], ["C", 0.8333, 0.3333, 0.5614], ["C", 0.0, 0.6667, 0.5614], ["C", 0.0, 0.1667, 0.5614], ["Si", 0.1667, 0.5, 0.5176], ["Si", 0.3333, 0.8333, 0.5176], ["Si", 0.1667, 1.0, 0.5176], ["Si", 0.3333, 0.3333, 0.5176], ["Si", 0.5, 0.6667, 0.5176], ["Si", 0.5, 0.1667, 0.5176], ["Si", 0.6667, 0.5, 0.5176], ["Si", 0.8333, 0.8333, 0.5176], ["Si", 0.6667, 1.0, 0.5176], ["Si", 0.8333, 0.3333, 0.5176], ["Si", 0.0, 0.6667, 0.5176], ["Si", 0.0, 0.1667, 0.5176], ["C", 0.1667, 0.6667, 0.503], ["C", 0.3333, 0.0, 0.503], ["C", 0.1667, 0.1667, 0.503], ["C", 0.3333, 0.5, 0.503], ["C", 0.5, 0.8333, 0.503], ["C", 0.5, 0.3333, 0.503], ["C", 0.6667, 0.6667, 0.503], ["C", 0.8333, 0.0, 0.503], ["C", 0.6667, 0.1667, 0.503], ["C", 0.8333, 0.5, 0.503], ["C", 0.0, 0.8333, 0.503], ["C", 0.0, 0.3333, 0.503], ["Si", 0.1667, 0.6667, 0.4593], ["Si", 0.3333, 0.0, 0.4593], ["Si", 0.1667, 0.1667, 0.4593], ["Si", 0.3333, 0.5, 0.4593], ["Si", 0.5, 0.8333, 0.4593], ["Si", 0.5, 0.3333, 0.4593], ["Si", 0.6667, 0.6667, 0.4593], ["Si", 0.8333, 0.0, 0.4593], ["Si", 0.6667, 0.1667, 0.4593], ["Si", 0.8333, 0.5, 0.4593], ["Si", 0.0, 0.8333, 0.4593], ["Si", 0.0, 0.3333, 0.4593], ["C", 1.0, 0.5, 0.4449], ["C", 0.1667, 0.8333, 0.4449], ["C", 0.0, 0.0, 0.4449], ["C", 0.1667, 0.3333, 0.4449], ["C", 0.3333, 0.6667, 0.4449], ["C", 0.3333, 0.1667, 0.4449], ["C", 0.5, 0.5, 0.4449], ["C", 0.6667, 0.8333, 0.4449], ["C", 0.5, 1.0, 0.4449], ["C", 0.6667, 0.3333, 0.4449], ["C", 0.8333, 0.6667, 0.4449], ["C", 0.8333, 0.1667, 0.4449], ["Si", 1.0, 0.5, 0.4011], ["Si", 0.1667, 0.8333, 0.4011], ["Si", 0.0, 0.0, 0.4011], ["Si", 0.1667, 0.3333, 0.4011], ["Si", 0.3333, 0.6667, 0.4011], ["Si", 0.3333, 0.1667, 0.4011], ["Si", 0.5, 0.5, 0.4011], ["Si", 0.6667, 0.8333, 0.4011], ["Si", 0.5, 1.0, 0.4011], ["Si", 0.6667, 0.3333, 0.4011], ["Si", 0.8333, 0.6667, 0.4011], ["Si", 0.8333, 0.1667, 0.4011], ["C", 0.1667, 0.6667, 0.3865], ["C", 0.3333, 0.0, 0.3865], ["C", 0.1667, 0.1667, 0.3865], ["C", 0.3333, 0.5, 0.3865], ["C", 0.5, 0.8333, 0.3865], ["C", 0.5, 0.3333, 0.3865], ["C", 0.6667, 0.6667, 0.3865], ["C", 0.8333, 0.0, 0.3865], ["C", 0.6667, 0.1667, 0.3865], ["C", 0.8333, 0.5, 0.3865], ["C", 0.0, 0.8333, 0.3865], ["C", 0.0, 0.3333, 0.3865], ["H", 0.1667, 0.6667, 0.3617], ["H", 0.3333, 0.0, 0.3617], ["H", 0.1667, 0.1667, 0.3617], ["H", 0.3333, 0.5, 0.3617], ["H", 0.5, 0.8333, 0.3617], ["H", 0.5, 0.3333, 0.3617], ["H", 0.6667, 0.6667, 0.3617], ["H", 0.8333, 0.0, 0.3617], ["H", 0.6667, 0.1667, 0.3617], ["H", 0.8333, 0.5, 0.3617], ["H", 0.0, 0.8333, 0.3617], ["H", 0.0, 0.3333, 0.3617], ["Si", 0.9959, 0.5018, 0.9996], ["Si", 0.1657, 0.8322, 1.0], ["Si", 0.9972, 0.9992, 0.0006], ["Si", 0.1681, 0.3306, 0.0012], ["Si", 0.3304, 0.6644, 0.9963], ["Si", 0.3281, 0.1616, 0.0007], ["Si", 0.4995, 0.4988, 0.0004], ["Si", 0.6645, 0.8273, 0.9993], ["Si", 0.4944, 0.9995, 0.9996], ["Si", 0.6636, 0.3294, 0.0001], ["Si", 0.8276, 0.6624, 0.9999], ["Si", 0.8306, 0.1635, 0.002], ["C", 0.1657, 0.6652, 0.0133], ["C", 0.3294, 0.9973, 0.0153], ["C", 0.1644, 0.1639, 0.0158], ["C", 0.3329, 0.5004, 0.0135], ["C", 0.4977, 0.8315, 0.0121], ["C", 0.4967, 0.3304, 0.014], ["C", 0.6641, 0.6635, 0.0151], ["C", 0.8289, 0.9957, 0.0148], ["C", 0.6634, 0.1632, 0.0147], ["C", 0.8295, 0.498, 0.0148], ["C", 0.997, 0.8304, 0.0135], ["C", 1.0, 0.3343, 0.0139], ["Si", 0.1668, 0.6663, 0.0576], ["Si", 0.3324, 0.9993, 0.0585], ["Si", 0.1664, 0.166, 0.0587], ["Si", 0.3334, 0.5006, 0.0578], ["Si", 0.4994, 0.8328, 0.0572], ["Si", 0.4994, 0.3329, 0.058], ["Si", 0.6663, 0.6659, 0.0585], ["Si", 0.8319, 0.9987, 0.0583], ["Si", 0.6657, 0.1656, 0.0583], ["Si", 0.8326, 0.4998, 0.0582], ["Si", 0.9995, 0.8326, 0.0579], ["Si", 0.0003, 0.3341, 0.0581], ["C", 0.1667, 0.5, 0.0727], ["C", 0.3333, 0.8333, 0.0727], ["C", 0.1667, 1.0, 0.0727], ["C", 0.3333, 0.3333, 0.0727], ["C", 0.5, 0.6667, 0.0727], ["C", 0.5, 0.1667, 0.0727], ["C", 0.6667, 0.5, 0.0727], ["C", 0.8333, 0.8333, 0.0727], ["C", 0.6667, 1.0, 0.0727], ["C", 0.8333, 0.3333, 0.0727], ["C", 0.0, 0.6667, 0.0727], ["C", 0.0, 0.1667, 0.0727], ["Si", 0.1667, 0.5, 0.1165], ["Si", 0.3333, 0.8333, 0.1165], ["Si", 0.1667, 1.0, 0.1165], ["Si", 0.3333, 0.3333, 0.1165], ["Si", 0.5, 0.6667, 0.1165], ["Si", 0.5, 0.1667, 0.1165], ["Si", 0.6667, 0.5, 0.1165], ["Si", 0.8333, 0.8333, 0.1165], ["Si", 0.6667, 1.0, 0.1165], ["Si", 0.8333, 0.3333, 0.1165], ["Si", 0.0, 0.6667, 0.1165], ["Si", 0.0, 0.1667, 0.1165], ["C", 0.1667, 0.6667, 0.1311], ["C", 0.3333, 0.0, 0.1311], ["C", 0.1667, 0.1667, 0.1311], ["C", 0.3333, 0.5, 0.1311], ["C", 0.5, 0.8333, 0.1311], ["C", 0.5, 0.3333, 0.1311], ["C", 0.6667, 0.6667, 0.1311], ["C", 0.8333, 0.0, 0.1311], ["C", 0.6667, 0.1667, 0.1311], ["C", 0.8333, 0.5, 0.1311], ["C", 0.0, 0.8333, 0.1311], ["C", 0.0, 0.3333, 0.1311], ["Si", 0.1667, 0.6667, 0.1748], ["Si", 0.3333, 0.0, 0.1748], ["Si", 0.1667, 0.1667, 0.1748], ["Si", 0.3333, 0.5, 0.1748], ["Si", 0.5, 0.8333, 0.1748], ["Si", 0.5, 0.3333, 0.1748], ["Si", 0.6667, 0.6667, 0.1748], ["Si", 0.8333, 0.0, 0.1748], ["Si", 0.6667, 0.1667, 0.1748], ["Si", 0.8333, 0.5, 0.1748], ["Si", 0.0, 0.8333, 0.1748], ["Si", 0.0, 0.3333, 0.1748], ["C", 1.0, 0.5, 0.1892], ["C", 0.1667, 0.8333, 0.1892], ["C", 0.0, 0.0, 0.1892], ["C", 0.1667, 0.3333, 0.1892], ["C", 0.3333, 0.6667, 0.1892], ["C", 0.3333, 0.1667, 0.1892], ["C", 0.5, 0.5, 0.1892], ["C", 0.6667, 0.8333, 0.1892], ["C", 0.5, 1.0, 0.1892], ["C", 0.6667, 0.3333, 0.1892], ["C", 0.8333, 0.6667, 0.1892], ["C", 0.8333, 0.1667, 0.1892], ["Si", 1.0, 0.5, 0.2331], ["Si", 0.1667, 0.8333, 0.2331], ["Si", 0.0, 0.0, 0.2331], ["Si", 0.1667, 0.3333, 0.2331], ["Si", 0.3333, 0.6667, 0.2331], ["Si", 0.3333, 0.1667, 0.2331], ["Si", 0.5, 0.5, 0.2331], ["Si", 0.6667, 0.8333, 0.2331], ["Si", 0.5, 1.0, 0.2331], ["Si", 0.6667, 0.3333, 0.2331], ["Si", 0.8333, 0.6667, 0.2331], ["Si", 0.8333, 0.1667, 0.2331], ["C", 0.1667, 0.6667, 0.2477], ["C", 0.3333, 0.0, 0.2477], ["C", 0.1667, 0.1667, 0.2477], ["C", 0.3333, 0.5, 0.2477], ["C", 0.5, 0.8333, 0.2477], ["C", 0.5, 0.3333, 0.2477], ["C", 0.6667, 0.6667, 0.2477], ["C", 0.8333, 0.0, 0.2477], ["C", 0.6667, 0.1667, 0.2477], ["C", 0.8333, 0.5, 0.2477], ["C", 0.0, 0.8333, 0.2477], ["C", 0.0, 0.3333, 0.2477], ["H", 0.1667, 0.6667, 0.2724], ["H", 0.3333, 0.0, 0.2724], ["H", 0.1667, 0.1667, 0.2724], ["H", 0.3333, 0.5, 0.2724], ["H", 0.5, 0.8333, 0.2724], ["H", 0.5, 0.3333, 0.2724], ["H", 0.6667, 0.6667, 0.2724], ["H", 0.8333, 0.0, 0.2724], ["H", 0.6667, 0.1667, 0.2724], ["H", 0.8333, 0.5, 0.2724], ["H", 0.0, 0.8333, 0.2724], ["H", 0.0, 0.3333, 0.2724], ["Zr", 0.3248, 0.331, 0.7028], ["O", 0.2533, 0.5594, 0.8583], ["O", 0.6595, 0.9858, 0.7991], ["O", 0.2713, 0.4164, 0.7405], ["O", 0.1758, 0.3157, 0.9631], ["Zr", 0.8713, 0.9978, 0.7038], ["O", 0.3068, 0.1577, 0.7315], ["O", 0.3596, 0.7734, 0.7887], ["Ta", 0.3316, 0.9901, 0.9311], ["Zr", 0.7093, 0.213, 0.696], ["O", 0.1649, 0.8278, 0.674], ["Zr", 0.6535, 0.9641, 0.8873], ["Zr", 0.709, 0.1405, 0.7645], ["O", 0.047, 0.2436, 0.8328], ["O", 0.3523, 0.6905, 0.6727], ["O", 0.1403, 0.4465, 0.7901], ["O", 0.1468, 0.573, 0.739], ["O", 0.6695, 0.8468, 0.6723], ["Zr", 0.3614, 0.3282, 0.9296], ["O", 0.1195, 0.8472, 0.7356], ["Zr", 0.5009, 0.8268, 0.7032], ["O", 0.3315, 0.1653, 0.6726], ["O", 0.8163, 0.6577, 0.9613], ["O", 0.1268, 0.6397, 0.9075], ["Zr", 0.0478, 0.3268, 0.7478], ["Ta", 0.2307, 0.4268, 0.8298], ["O", 0.8096, 0.3329, 0.7908], ["O", 0.2688, 0.9459, 0.8137], ["O", 0.0434, 0.166, 0.7229], ["O", 0.312, 0.205, 0.7933], ["O", 0.4047, 0.8919, 0.9085], ["O", 0.8348, 0.665, 0.6713], ["Zr", 0.9917, 0.9625, 0.8891], ["O", 0.3275, 0.6614, 0.9584], ["O", 0.5693, 0.4694, 0.908], ["Ta", 0.4618, 0.9436, 0.8117], ["O", 0.8397, 0.7506, 0.9066], ["O", 0.1708, 0.8366, 0.9614], ["Zr", 0.0952, 0.8589, 0.7822], ["Ta", 0.0067, 0.1756, 0.937], ["O", 0.1413, 0.1584, 0.91], ["O", 0.9952, 0.322, 0.9163], ["Zr", 0.3122, 0.6461, 0.9107], ["O", 0.9954, 0.9914, 0.6706], ["O", 0.5207, 0.1161, 0.7872], ["O", 0.1914, 0.3415, 0.6718], ["Zr", 0.0419, 0.6392, 0.7098], ["O", 0.6863, 0.1815, 0.8981], ["O", 0.9796, 0.5109, 0.9615], ["O", 0.8496, 0.5653, 0.7275], ["O", 0.3965, 0.5393, 0.8006], ["O", 0.4779, 0.1803, 0.849], ["O", 0.4728, 0.0091, 0.9622], ["O", 0.3208, 0.1534, 0.9626], ["O", 0.1047, 0.0236, 0.8499], ["Zr", 0.4804, 0.2742, 0.7612], ["O", 0.8424, 0.172, 0.9637], ["O", 0.5153, 0.9254, 0.8519], ["O", 0.7404, 0.4461, 0.847], ["O", 0.8363, 0.1526, 0.6712], ["O", 0.6732, 0.3453, 0.6709], ["Zr", 0.9017, 0.0545, 0.8152], ["Zr", 0.7032, 0.6056, 0.7081], ["O", 0.3233, 0.3264, 0.8489], ["O", 0.6685, 0.8008, 0.9617], ["O", 0.3846, 0.8954, 0.7258], ["Ta", 0.792, 0.4823, 0.8056], ["O", 0.1303, 0.8999, 0.9093], ["O", 0.6899, 0.0176, 0.723], ["O", 0.6696, 0.3216, 0.9628], ["Ta", 0.3002, 0.1481, 0.834], ["Ta", 0.661, 0.6647, 0.9307], ["O", 0.5025, 0.4987, 0.6737], ["O", 0.5232, 0.4268, 0.7284], ["O", 0.4159, 0.175, 0.9089], ["O", 0.5093, 0.0182, 0.6734], ["O", 0.6273, 0.4538, 0.7867], ["O", 0.3138, 0.4634, 0.9115], ["O", 0.982, 0.9476, 0.7922], ["O", 0.8217, 0.4802, 0.9081], ["O", 0.864, 0.3016, 0.7291], ["Zr", 0.824, 0.3285, 0.934], ["O", 0.5076, 0.5028, 0.9616], ["O", 0.001, 0.5083, 0.6729], ["Zr", 0.6195, 0.3269, 0.883], ["O", 0.5711, 0.7509, 0.9052], ["O", 0.853, 0.022, 0.9121], ["Ta", 0.3262, 0.5962, 0.7664], ["O", 0.9074, 0.1598, 0.7757], ["O", 0.7901, 0.8047, 0.7242], ["Zr", 0.2946, 0.9924, 0.7056], ["O", 0.479, 0.6903, 0.7375], ["O", 0.9608, 0.6639, 0.7979], ["O", 0.5855, 0.1991, 0.7331], ["O", 0.8005, 0.9595, 0.8567], ["Zr", 0.9915, 0.6808, 0.9278], ["O", 0.9944, 0.0154, 0.9635]]}, "definitions": "The barrier for holes is the channel's valence edge less the insulator's, and that for electrons is the insulator's conduction edge less the channel's. By our own rule, the glass's valence edge passes over one filled level for every 20 anions, which in oxides usually puts it 0.2 to 0.7 eV under the highest, and with nitrogen can put it further. Its conduction edge passes over up to as many empty levels that are spread over fewer than ten atoms.", "run_times": ["r²SCAN and HSE06 on the channel's crystal (8 atoms): 8 s on 16 vCPUs (Intel Xeon).", "melt, quench and vibrations of the glass with PET-MAD, 6 runs (104 atoms): 2,234 to 3,612 s each on 4 vCPUs (AMD EPYC).", "r²SCAN relaxation of the glass in the DFT code, 6 runs (104 atoms): 154 to 640 s each on 16 vCPUs (AMD EPYC, Intel Xeon).", "levels of the glass in the DFT code, once with HSE06 and twice with dielectric-dependent PBE0, 6 runs (104 atoms): 223 to 588 s each on 16 vCPUs (AMD EPYC, Intel Xeon).", "melt and quench of the insulator on the channel with PET-MAD, 10 runs (265 atoms): 1,071 to 1,588 s each on 16 vCPUs (AMD EPYC, Intel Xeon).", "r²SCAN relaxation of the stack in the DFT code, 10 runs (361 atoms): 168 to 583 s each on 16 vCPUs (Intel Xeon)."]}